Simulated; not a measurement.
{"film": "amorphous Ga–Sn oxide (Ga:Sn = 1:1)", "defect": "one H in an oxygen vacancy", "series": "Single H atoms in oxygen vacancies in amorphous Ga–Sn oxide (Ga:Sn = 1:1), from site to site", "method": "Plane-wave PAW DFT in our DFT code, at the one k-point (¼, ¼, ¼) and at the film's own fixed lattice. r²SCAN found the structures, with the middle of a smooth cutoff at 330 eV in the searches and then at 540 eV. HSE06, DD-PBE0 and HISS are single points at those structures, at 510 eV. DD-PBE0 has 1/ε∞ = 0.279 of exact exchange, by the film's calculated ε∞, and HISS is a double range-separated hybrid. An even number of electrons was relaxed without spin, and then tested for a lower magnetic state in r²SCAN, but in the hybrids only at saddles with a narrow gap. \"HSE06, relaxed\" is no single point, but has each structure converged again in HSE06. At each charge DFT relaxed starting structures about the site, and for a full shell that stayed there a learned potential proposed more. The lowest form at the site was taken, which needn't be the lowest in the cell. Where hops were searched, it then settled, step by step, into any lower minimum that it reaches with its electrons kept, either over less than 0.2 eV or, if that minimum is no hop away, by a way no higher than its lowest hop. Values are for the settled form unless they say otherwise. Only forms with the H on metal were searched, and a hydroxyl beside trapped electrons may lie lower, as one did by 1.1 eV in r²SCAN in a cell of amorphous SnO₂. Further electrons count as the defect's if a metal within 4.2 Å of the H has a good share of them, so their trap may be a new bond beside it. Some starts at −1 moved metals, an O or the H by 1 to 3 Å to make room for one, and how fast such a form arises is unknown. The learned potential followed up only the first round of those starts, and only where that gave a new or lower form. A formation energy has the Fermi level at the conduction edge, counts O from ½O₂ and H from ½H₂ at rest, and has Kumagai and Oba's correction for a charge's images. A level (q/q′) is the Fermi level at which those charges tie. Levels are counted from the same method's conduction edge in the perfect cell, with its atoms at rest, so a negative one is in the gap and a positive one in the band. That edge is at Γ, from a 2×2×2 mesh. Electrons that spread over more than a quarter of the atoms are the band's, and give no value. Atoms' shares and charges, lengths and harmonic wavenumbers are r²SCAN's. A free energy adds the ideal gas and three modes for each atom that comes or goes, and no other change in the film's vibrations or edges. To see whether the glass itself had relaxed, each full shell's form was undone, with any missing O put back in the best of up to 25 holes. A form one hop away wasn't, and may include such a gain. It's the end of one of the lowest few hops, and others may end lower. A metal counts as bonded to O and to H within 2.35 and 2.2 Å for Ga and 2.6 and 2.35 Å for Sn. A bond to O is broken or made if it passes that by 0.15 Å on both sides. Coordinates are in Å from the O, the vacant site, the H or the middle of two H.", "film's_making": "The film is modelled by 6 cubic and periodic cells of 154 atoms, with no surface and no hydrogen of their own. They're fully oxidised (Ga at +3, Sn at +4), so no cation dopes them, and they have no carriers. A learned potential cooled each from a melt, at 30 K/ps from 1,900 to 700 K, at no pressure. Its cations began mixed at random, and cells so small can't show whether they would separate. r²SCAN relaxed the cells to zero pressure, though a cube keeps a shear stress, mostly of 1 to 2 GPa, and aged them: it put a vacancy (neutral, and +2) or a proton at each O, or a hydride beside each metal atom, relaxed, undid that and relaxed again, and kept forms that were over 0.04 eV lower with no O–O or metal–metal bond. A wider search can still find lower ones. A sputtered or ALD film isn't made so, and its structure may differ.", "known_errors": "A random sample of defects was repeated, across some tens of amorphous oxides of In or Sn with various other cations. At the same structures, 34 r²SCAN levels differed in VASP by 0.03 eV, and 70 formation energies by 0.05 (root mean squares; 2 and 4% of the gap). From each method's conduction edge, 136 levels lay on average 0.53 eV higher in r²SCAN than in the RPA with G₀W₀'s edge, and 0.38 higher in HSE06 (20 and 14% of G₀W₀'s gap). DD-PBE0's and HISS's differed from the RPA's by 2 and 4% of it (root mean squares), though their gaps are 19 and 23% wider. None of those was a one-electron level, or that of a hydroxyl's own search. The following tests are of the same methods in amorphous In–Ga–Zn oxides, and not in this film. At 34 sites r²SCAN's search was repeated with twice the effort and another seed. Of their 60 forms, 49 kept their energy within 0.05 eV. Seven came out lower, by up to 0.4 eV (about 30% of r²SCAN's gap), and four higher, by up to 0.75. Forms in five compositions were relaxed again in cells eight times as large, in r²SCAN at the lower cutoff and with no new search. Some bare vacancies then gave their electrons to the band, and fell by 0.4 to 1.5 eV (30% of r²SCAN's gap or more), so the small cell can hold forms that a film wouldn't. They were all three neutral ones whose filled level lay within 0.3 eV of the conduction edge, three of 13 from there to 0.7, and seven of nine at +1 within 0.6, but none of 13 deeper forms. With electrons kept at the defect, 39 levels moved by 0.05 eV (root mean square; 4% of that gap), and 81 formation energies by 0.06, but 20 others, in which more than five atoms move over 0.5 Å, by 0.18 (15%). Those tests were made before starts that rearrange the film were added at −1. With about twice the starts, that form's energy then stayed within 0.05 eV at 11 of 16 sites, fell at two, by up to 0.7 eV (about half of r²SCAN's gap), and rose at three, by up to 0.5. In cells eight times as large, 20 forms with two electrons trapped beside one H were relaxed again too. Five of the nine whose filled level lay over r²SCAN's conduction edge or within 0.3 eV of it gave them to the band, but none of 11 deeper ones. With their electrons kept, their levels moved by 0.05 eV (root mean square; 3% of r²SCAN's gap).", "lab_check": "Nothing that this method gives for defects in this film has been checked against measurements. Against six measured amorphous oxides with Sn or Mg, HSE06's gaps were on average 31% too narrow, and HISS's and DD-PBE0's 12 and 15% off (root mean squares). What follows is of the same method in oxides of In, Ga and Zn alone. We found no measured thermodynamic level or formation energy of this defect in an amorphous film, so those and their trends with composition are unchecked. In crystalline ZnO, r²SCAN makes H on an O site a shallow donor, as is observed. Five of hydrogen's harmonic wavenumbers in crystalline ZnO and In₂O₃ were 5.3% from measured ones in r²SCAN (root mean square, with the stretches' anharmonicity taken out), which just misses our bar of 5%. This defect's two were 8% low and 5% high. HSE06's gap of amorphous InGaZnO₄ is 21% under measured ones, and DD-PBE0's and HISS's are 8 to 9% over.", "cell": {"atoms": "Ga28 Sn28 O98", "side_Å": 12.39, "film's_density_g/cm³": 5.95}, "site": "cell 5, site 130 (GaSn2), an O that was chosen at random, apart from its cell's others", "that_O_in_the_perfect_film": {"its_metals_(and_how_many_O_each_has)": "Ga at 1.97 Å (5 O), Sn at 2.06 Å (6 O), Sn at 2.07 Å (6 O)", "Bader_charge_e": -1.31, "electron's_potential_energy_over_the_mean_at_O_eV": -0.32, "atoms_within_3.5_Å_xyz": "O 0.00 0.00 0.00; Ga -1.61 -0.52 1.02; Sn 1.63 -0.81 0.96; Sn -0.44 0.60 -1.93; O -1.26 0.83 2.20; O -1.76 -2.10 0.17; O 0.35 -1.40 2.45; O -1.62 2.12 -1.26; O 0.81 -1.01 -2.66; O 1.38 1.57 -2.12; O 2.04 0.95 2.03; O 3.02 0.30 -0.62; Sn 0.46 2.13 2.31; O -3.16 0.39 0.36; O 1.08 3.03 0.42; O -2.04 -0.64 -2.47; O 2.05 -2.55 0.08"}, "cell's_gap_eV": {"r²SCAN": 1.62, "HSE06": 2.68, "DD-PBE0": 3.68, "HISS": 3.7, "HSE06, relaxed": 2.76}, "calculated_static_permittivity_in_the_correction": 12.2, "charges": [{"charge": "+1", "starting_structures": "27", "hydrogen_is": "H on metal", "hydrogen": [{"nearest_O_Å": 2.691, "its_metals": "Sn at 1.93 Å (5 O), Sn at 2.04 Å (5 O)", "Bader_charge_e": -0.45}], "from_the_chosen_site_Å": 0.35, "film's_change": {"furthest_move": "O by 0.83 Å", "move_over_0.5_Å": "2 O and 1 Sn", "bonds_broken": "2 Ga–O and 2 Sn–O", "bonds_made": "1 Ga–O and 1 Sn–O"}, "atoms_within_3.5_Å_xyz": "H 0.00 0.00 0.00; Sn 1.40 -0.74 1.10; Sn -0.77 0.69 -1.75; Ga -1.94 -0.67 1.68; O 0.46 -0.93 -2.48; O 1.04 1.63 -1.89; O -0.08 -1.34 2.35; O -1.51 1.06 2.02; O 2.74 0.37 -0.45; O -2.02 -1.99 0.44; O 1.73 0.98 2.26; O -1.93 2.17 -1.00; O 1.80 -2.50 0.24; Ga 2.05 0.03 -2.38; O 0.81 3.11 0.66; O -2.36 -0.57 -2.25; Sn 0.13 2.15 2.55", "H's_wavenumbers_cm⁻¹": [1190, 871, 707], "formation_energy_eV": {"r²SCAN": 3.52, "HSE06": 3.52, "DD-PBE0": 3.96, "HISS": 4.09, "HSE06, relaxed": 3.58}, "of_which_the_images'_correction_in_r²SCAN_eV": 0.09, "a_lower_form_one_hop_away": {"hop": "from H on metal to a hydroxyl", "barrier_in_r²SCAN_eV": 1.23, "formation_energy_eV": {"r²SCAN": 3.32, "HSE06": 3.26, "DD-PBE0": 3.74, "HISS": 4.03, "HSE06, relaxed": 3.33}}, "to_add_for_a_free_energy_eV": {"for its O, against 0.2 bar of O₂": {"100 °C": -0.39}, "for its H, against 0.05 bar of H₂": {"100 °C": 0.29}, "note": "Those two gases can't be in equilibrium together. In H₂, water sets a far lower potential for O, which wasn't calculated."}}, {"charge": "0", "starting_structures": "11, of which 2 gave electrons to the conduction band and 1 trapped their charge elsewhere in the film", "hydrogen_is": "H on metal", "hydrogen": [{"nearest_O_Å": 2.754, "its_metals": "Sn at 1.83 Å (4 O), Sn at 2.16 Å (5 O)", "Bader_charge_e": -0.36}], "trapped_electrons": {"of_the_highest_filled_level": "Sn with 5 O has 17% (and gains 0.42 e), Sn with 4 O has 8% (and gains 0.35 e)", "closest_of_those_metals": "Sn–Sn at 3.92 Å, against 3.83 in the perfect film"}, "from_the_chosen_site_Å": 0.38, "film's_change": {"furthest_move": "Ga by 0.42 Å"}, "trapped_electrons'_Kohn–Sham_level_eV": {"r²SCAN": 0.29, "HSE06": -0.09, "DD-PBE0": -0.91, "HISS": -0.52, "HSE06, relaxed": -0.35}, "formation_energy_eV": {"r²SCAN": 4.15, "HSE06": 3.99, "DD-PBE0": 4.05, "HISS": 4.33, "HSE06, relaxed": 3.97}}, {"charge": "−1", "starting_structures": "129, of which 26 gave electrons to the conduction band, 4 trapped their charge elsewhere in the film and 4 went to another place or bonding", "hydrogen_is": "H on metal", "hydrogen": [{"nearest_O_Å": 2.547, "its_metals": "Sn at 1.70 Å (5 O)", "Bader_charge_e": -0.38}], "trapped_electrons": {"of_the_highest_filled_level": "Sn with 3 O has 35% (and gains 1.10 e)"}, "from_the_chosen_site_Å": 0.54, "film's_change": {"furthest_move": "O by 1.80 Å", "move_over_0.5_Å": "3 O and 2 Sn", "bonds_broken": "4 Sn–O", "bonds_made": "3 Sn–O"}, "atoms_within_3.5_Å_xyz": "H 0.00 0.00 0.00; Sn -0.10 0.61 -1.58; Ga -1.50 -0.65 1.61; O -0.81 0.87 2.25; O -1.28 -2.12 0.61; Sn 1.88 -1.46 1.13; O -1.30 2.16 -0.91; O 1.17 -1.09 -2.31; O -1.72 -0.72 -2.17; O 1.76 1.53 -1.81; O -2.86 0.27 0.71; Ga -2.14 -2.26 -1.19; O 1.54 2.88 0.81; Sn 0.91 1.95 2.73", "H's_wavenumbers_cm⁻¹": [1953, 691, 613], "trapped_electrons'_Kohn–Sham_level_eV": {"r²SCAN": -0.44, "HSE06": -1.05, "DD-PBE0": -1.93, "HISS": -1.62, "HSE06, relaxed": -1.16}, "formation_energy_eV": {"r²SCAN": 4.18, "HSE06": 3.53, "DD-PBE0": 3.09, "HISS": 3.17, "HSE06, relaxed": 3.47}, "of_which_the_images'_correction_in_r²SCAN_eV": 0.1, "to_add_for_a_free_energy_eV": {"for its O, against 0.2 bar of O₂": {"100 °C": -0.39}, "for its H, against 0.05 bar of H₂": {"100 °C": 0.32}, "note": "Those two gases can't be in equilibrium together. In H₂, water sets a far lower potential for O, which wasn't calculated."}}], "level_(+1/−1)_from_the_conduction_edge_eV": {"r²SCAN": 0.33, "HSE06": 0.0, "DD-PBE0": -0.44, "HISS": -0.46, "HSE06, relaxed": -0.06}, "that_level_with_the_lower_forms_one_hop_away_eV": {"r²SCAN": 0.43, "HSE06": 0.13, "DD-PBE0": -0.33, "HISS": -0.43, "HSE06, relaxed": 0.07}, "stable_charge_at_the_conduction_edge,_before_any_hop": {"r²SCAN": "+1", "HSE06": "+1", "DD-PBE0": "−1", "HISS": "−1", "HSE06, relaxed": "−1"}, "those_methods_agree_on_it": false, "formation_energy_of_this_site's_vacancy_with_no_H,_before_any_settling_elsewhere,_by_charge_eV": {"+2": {"r²SCAN": 4.24, "HSE06": 4.28, "DD-PBE0": 5.13, "HISS": 5.14, "HSE06, relaxed": 4.4}, "0": {"r²SCAN": 3.79, "HSE06": 3.59, "DD-PBE0": 3.66, "HISS": 3.98, "HSE06, relaxed": 3.56}}, "energy_of_filling_it_from_H₂,_for_each_H,_with_electrons_at_the_conduction_edge_eV": {"from charge 0 to +1": {"r²SCAN": -0.27, "HSE06": -0.07, "DD-PBE0": 0.31, "HISS": 0.11, "HSE06, relaxed": 0.03}, "from charge +2 to +1": {"r²SCAN": -0.72, "HSE06": -0.76, "DD-PBE0": -1.16, "HISS": -1.05, "HSE06, relaxed": -0.81}}, "notes": ["At charge 0, in r²SCAN, HSE06, HISS and relaxed HSE06, the highest filled level lies over the conduction edge or within 0.6 eV of it, so in a larger cell the band may take its electrons.", "At charge −1, a start in which the vacancy or its H went to another place or bonding lay 0.9 eV lower in the search.", "At charge −1, the film doesn't go back once the defect is undone, but in r²SCAN stays 0.35 eV over where it began.", "In relaxed HSE06, the other charge is the stable one after that hop."], "note_on_the_runs": "A run of rough relaxations has up to four, with the time of all and the steps of the longest.", "run_times": ["rough r²SCAN relaxations of a search, in our DFT code, 83 runs (154 atoms): 50 to 2,120 s each on 4 vCPUs (AMD EPYC, AMD EPYC 9755, Intel Xeon).", "relaxations with a learned potential, and not DFT, 3 runs (154 atoms): 3 to 7 s each on one shared H100.", "r²SCAN relaxation and single point, in our DFT code, 8 runs (154 atoms): 178 to 652 s each on 8 vCPUs (AMD EPYC, AMD EPYC 9755, Intel Xeon).", "single points in HSE06, DD-PBE0, HISS, with the search for lower states, in our DFT code, 4 runs (154 atoms): 727 to 5,635 s each on 16 vCPUs (Intel Xeon).", "HSE06 relaxation and single point, in our DFT code, 4 runs (154 atoms): 301 to 3,977 s each on 16 vCPUs (AMD EPYC, Intel Xeon).", "r²SCAN force constants by finite differences, in our DFT code, 3 runs (154 atoms): 219 to 342 s each on 8 vCPUs (AMD EPYC, AMD EPYC 9755, Intel Xeon).", "single points in HSE06, DD-PBE0, HISS, with the search for lower states, in our DFT code, 2 runs (154 atoms): 36 to 122 s each on one H100.", "HSE06 relaxation and single point, in our DFT code, 2 runs (154 atoms): 35 to 53 s each on one H100.", "the molecule O₂ in each method, in our DFT code (2 atoms): 69 s on one H200.", "the molecule H₂ in each method, in our DFT code (2 atoms): 52 s on one H200.", "single points in r²SCAN, HSE06, DD-PBE0, HISS, with the search for lower states, in our DFT code (154 atoms): 3,474 s on 32 vCPUs (Intel Xeon).", "single points in HSE06, with the search for lower states, in our DFT code (154 atoms): 32 s on one H100."]}